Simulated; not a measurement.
{"material": "amorphous Zn₃₇Sn₃₄Ga₂₉ oxide", "family": "amorphous oxide semiconductors", "design": {"base": "Zn", "second": "Ga", "second_percent": 29, "third": "Sn", "third_percent": 34, "fourth": null, "fourth_percent": 0}, "nominal_atomic_percent": {"Ga": 11.67, "O": 59.76, "Sn": 13.68, "Zn": 14.89}, "method": "The learned potential PET-MAD-S 1.6 cooled 6 melts of about 102 atoms (starting temperature 3200 to 3800 K) at 71 to 84 K/ps, with its pressure corrected to DFT's, to 45% of their starting temperature, and then to 300 K in a few ps. r²SCAN+rVV10 then relaxed each glass's atoms and volume at 0 K. Springs kept the hot anions from pairing. So fast a quench leaves more disorder than a real glass has, and the composition may really crystallise or unmix. VASP then calculated the cells in r²SCAN+rVV10 at one k-point, without spin. A cell counts as relaxed if no force is over 0.15 eV/Å. A learned potential proposes how the ions follow a strain or a field, and directions in which it slides are pinned. That can leave one cell's modulus a fifth too high. The moduli are Voigt's averages, an upper bound. Neighbours are counted within 1.32 times the cation's usual distance to its three nearest anions, and their means are over the cations. The mean bond length averages each kind of bond's median. The formation energy is from the elements' crystals and molecules, whose runs had their own cutoff and k-meshes, with no correction. The electrons' responses are plain r²SCAN's. ε∞ is from our DFT code, by perturbation theory on a 3×3×3 mesh, with the cells as VASP had relaxed them. The ions' part of κ is VASP's, with Born charges from a finite field at one k-point. The spectrum is VASP's, of independent electrons on a 3×3×3 mesh, with the empty bands raised by HSE06's shift. Tauc's line is fitted where α is 30,000 to 200,000 per cm, and no gap is given where it ends well below the cells' lowest transitions. The index is at 633 nm, from our DFT code's ε∞, with that spectrum's dispersion.", "check_against_measurements": {"summary": "Against measurements on dense films and bulk glasses of oxides and oxynitrides, this method's mean error, and its root-mean-square error in a change, were: density 1% low and 5% (45 cases); Young's modulus 18% low and 21% (29 cases); index 1% high and 3% (34 cases); dielectric constant κ 3% low and 37% (76 cases); Tauc gap 13% low and 23% (31 cases, and 1 with no value). Over amorphous materials of all sorts, they were 1% high and 2% for 50 bond lengths, and 1% high and 13% for 53 coordination numbers. No formation energy or thermal conductivity was compared. Those cases had ε∞ from VASP's finite field at one k-point, so the index and κ with our DFT code's ε∞ haven't been compared with measurements.", "properties": {"density": {"bar": "met", "least_change_taken_as_resolved": "12%"}, "Young's modulus": {"bar": "missed, with an error in a change of 21% (23% among films), against a bar of 11% and 64% for predicting no change", "least_change_taken_as_resolved": "26%"}, "refractive index": {"bar": "missed, with an error in a change of 4.1% among films, against a bar of 3.5% and 19% for predicting no change", "least_change_taken_as_resolved": "7%"}, "dielectric constant κ": {"bar": "missed, with an error in a change of 37% (45% among films), against a bar of 15% and 90% for predicting no change", "least_change_taken_as_resolved": "57%"}, "mean bond length": {"bar": "missed, with an error in a change of 2.7% among films, against a bar of 2% and 22% for predicting no change", "least_change_taken_as_resolved": "4%"}, "mean coordination number": {"bar": "missed, with an error in a change of 13% (15% among films), against a bar of 10% and 69% for predicting no change", "least_change_taken_as_resolved": "17%"}}}, "density_g_per_cm3": {"mean": 5.946, "standard_error": 0.069, "cells": 6}, "youngs_modulus_gpa": {"mean": 118.305, "standard_error": 3.974, "cells": 6}, "refractive_index": {"mean": 2.077, "standard_error": 0.005, "cells": 4}, "static_dielectric_constant": {"mean": 13.632, "standard_error": 0.658, "cells": 4}, "mean_coordination": {"mean": 4.915, "standard_error": 0.06, "cells": 6}, "mean_bond_length_angstrom": {"mean": 1.994, "standard_error": 0.004, "cells": 6}, "formation_energy_ev_per_atom": {"mean": -1.779, "standard_error": 0.004, "cells": 6}, "reuss_lower_bound_on_youngs_modulus_gpa": 109.01, "neighbours": {"Ga": {"O": {"number": 4.625, "median_distance_angstrom": 1.895}}, "O": {"Ga": {"number": 0.907, "median_distance_angstrom": 1.895}, "Sn": {"number": 1.308, "median_distance_angstrom": 2.058}, "Zn": {"number": 1.093, "median_distance_angstrom": 2.001}}, "Sn": {"O": {"number": 5.714, "median_distance_angstrom": 2.058}}, "Zn": {"O": {"number": 4.407, "median_distance_angstrom": 2.001}}}, "notes_on_the_results": {"remarks": ["HSE06's highest filled and lowest empty levels at Γ, which may be a defect's, lie 2.08, 2.26, 2.46, 2.55 eV apart in the cells. It puts the six levels on each side of the gap 1.20 eV further apart, on average, than r²SCAN does.", "No Tauc gap is given, since the fitted line ends below the cells' lowest transitions.", "The cells' own indices are 2.090, 2.081, 2.069, 2.067, and those cells' mean density is 5.990 g/cm³."]}, "run_times": ["r²SCAN response to a field in our DFT code, 4 runs (102 to 104 atoms): 27 to 35 s each on one H100."]}